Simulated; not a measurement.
{"formula": "Ti4CoNi", "space_group": "P4/mmm", "property": "orbital make-up of the electronic states", "method": {"name": "r²SCAN, with Löwdin's projections of the states", "program": "our DFT code", "known_error": "In our tests on 61 crystals, our DFT code and VASP agreed within 0.05 eV on a centre and 1 point on a share nine times in ten, but another choice of orbitals often changes a share by 10 to 60% of itself, and typically moves a centre by 0.1 eV, or by 0.3 for an early metal's d and 0.7 for a metal's p."}, "notes": ["Our DFT code projects the states on free atoms' orbitals, made orthogonal by Löwdin's method, and our own script averages over energy, so counts and shares are approximate.", "A shell's centre is the mean energy of the middle 80% of its filled states, over all its element's atoms, and its marks are the means around their 10% and 90% points. Its count includes its share of the bonds, so a formally empty shell has one too.", "Energies are from the Fermi level, and states are counted down to −12 eV, or −17 for Ti 3d. A shell may have gaps between its marks, so its centre is a mean and needn't be a level. Weight in a distant band can pull a mark far out, and the centre too.", "Densities of states are of both spins, and are converged to about 5%, except beside narrow peaks and in dips. Those at the Fermi level are averaged over about 0.1 eV, so beside a steep edge they take in its tail.", "The rest of the states lies in shells that aren't named, such as most elements' outer s, or in no orbital, as between the atoms. Most metals' empty p shells aren't projected on, so their neighbours' counts and shares take in part of that weight.", "The remaining notes are on the crystal's structure and ground state.", "r²SCAN puts the magnetic metals Cr, Fe and Co too low in energy beside many of their compounds, so one that has been made can seem unstable, most of all where that element is among its competing phases.", "r²SCAN can give a metal moments that are too large, or that the real one lacks, and can choose the wrong order."], "caution": "The crystal's structure or ground state is in some doubt; see the notes after the results.", "structure": {"cell": {"a": 2.994, "c": 9.647}, "sites": [["Ti", "2g", 0, 0, 0.3425], ["Ti", "2h", 0.5, 0.5, 0.155], ["Co", "1a", 0, 0, 0], ["Ni", "1d", 0.5, 0.5, 0.5]], "relaxed_in": "r²SCAN", "starting_structure": "a calculated one from the Open Quantum Materials Database"}, "values": {"filled_shells": {"Ti 3d": {"electrons_per_atom": 3.0, "centre_eV": -1.53, "lower_mark_eV": -3.4, "upper_mark_eV": -0.3}, "Co 3d": {"electrons_per_atom": 7.8, "centre_eV": -2.38, "lower_mark_eV": -3.6, "upper_mark_eV": -1.2}, "Ni 3d": {"electrons_per_atom": 8.8, "centre_eV": -2.5, "lower_mark_eV": -3.3, "upper_mark_eV": -1.2}}, "states_at_the_fermi_level_per_eV_per_atom": 0.73, "mean_states_per_eV_per_atom_in_ranges_from_the_fermi_level": {"−1.5 to 0 eV": 1.11, "−0.3 to 0 eV": 0.84, "0 to 0.3 eV": 0.69, "0 to 1.5 eV": 1.1}, "shares_at_the_fermi_level_percent": {"Ti 3d": 65, "Ni 3d": 11, "Co 3d": 7, "the rest": 17}, "states_at_the_fermi_level_per_eV_per_atom_of_its_element": {"Ti 3d": 0.71, "Co 3d": 0.32, "Ni 3d": 0.46}}, "ground_state": {"method": "r²SCAN", "program": "our DFT code", "energy_above_hull_meV_per_atom": 9, "magnetic_order": "ferromagnetic", "kind_of_order_is_decided_in_this_method": false}, "notes_on_the_results": {"notes": ["Within 1.5 eV of the Fermi level the density of states, per eV and atom and averaged over about 0.1 eV, is highest (2.39) at −0.65 eV. It stays above half of that from −0.78 to −0.43 eV. Within 1.5 eV of the Fermi level it is lowest (0.65) at +0.45 eV.", "The remaining notes are on the crystal's structure and ground state.", "The magnetic order is undecided, since the lowest states are too close to rank with confidence."]}, "run_times": {"this_property": ["Our DFT code, r²SCAN single point with density of states (6 atoms, 576 k-points, 3,388-point k-mesh for the density of states, spin-polarised): 26 s on 16 vCPUs (AMD EPYC)."]}}